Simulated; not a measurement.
{"material": "amorphous Sb₃₃Ge₁₇S₅₀", "nominal_atomic_percent": {"Ge": 17.0, "S": 50.0, "Sb": 33.0}, "how_its_cells_were_made": "A learned potential (a NEP) cooled 6 melts of about 100 atoms (starting temperature 1200 K) at 0.7 K/ps, under 0.3 GPa, and another, PET-MAD, annealed them. VASP, in r²SCAN+rVV10 without spin, then relaxed each glass's atoms and volume at 0 K. The melts were cooled under a load, which was chosen to bring six trial glasses near their measured densities. So fast a quench leaves more disorder than a real glass has, and the composition may really crystallise or unmix.", "cell": "Number 2 of 6. One cell's values scatter about the glass's.", "atoms_in_the_cell": {"Ge": 17, "S": 51, "Sb": 34}, "structure": {"method": "A learned potential's quench, last relaxed in r²SCAN+rVV10 by our DFT code.", "cubic_cell_side_angstrom": 14.221, "positions_angstrom": {"Ge": [[1.52, 11.99, 8.6], [0.22, 11.08, 6.11], [2.12, 6.72, 8.54], [6.18, 11.66, 5.47], [11.42, 1.83, 12.61], [3.26, 10.91, 11.23], [3.91, 8.2, 3.18], [13.69, 11.92, 1.46], [10.36, 10.23, 10.32], [2.98, 11.38, 3.84], [1.03, 11.85, 11.96], [7.71, 8.54, 8.6], [0.36, 8.71, 13.73], [5.63, 5.41, 4.07], [2.37, 5.24, 2.61], [12.16, 10.82, 3.39], [5.56, 8.22, 6.11]], "S": [[4.66, 7.91, 13.93], [6.33, 6.11, 6.09], [4.31, 0.84, 6.81], [10.28, 12.24, 2.81], [8.49, 5.7, 0.39], [4.09, 1.05, 0.4], [10.68, 7.2, 12.08], [0.45, 13.11, 10.17], [13.2, 7.2, 0.52], [13.32, 1.38, 11.61], [11.05, 8.79, 8.7], [9.86, 3.16, 5.23], [2.44, 3.03, 11.69], [3.48, 8.17, 5.36], [11.76, 6.44, 5.84], [1.19, 13.48, 13.53], [11.21, 5.47, 2.73], [7.08, 3.92, 3.34], [0.7, 4.94, 7.29], [11.11, 0.39, 0.08], [9.66, 1.79, 11.21], [4.26, 10.24, 2.4], [2.39, 13.26, 2.82], [11.5, 3.9, 13.45], [5.57, 0.77, 10.47], [1.05, 10.29, 0.98], [5.14, 11.23, 12.34], [13.53, 1.1, 2.42], [5.49, 8.92, 8.18], [1.06, 10.24, 4.24], [7.97, 1.9, 0.58], [3.96, 11.74, 5.77], [8.01, 10.14, 10.15], [2.05, 7.41, 2.27], [0.4, 4.4, 3.02], [1.0, 13.1, 6.72], [7.77, 12.8, 0.41], [0.68, 10.0, 8.01], [5.72, 7.05, 2.59], [3.56, 4.62, 4.4], [3.01, 8.72, 10.75], [3.65, 11.81, 9.19], [10.95, 8.9, 3.19], [0.6, 6.43, 10.3], [7.87, 9.35, 13.73], [3.21, 4.44, 0.71], [12.29, 10.86, 5.71], [6.93, 9.54, 4.93], [6.67, 12.84, 3.6], [7.84, 6.51, 9.55], [4.09, 5.62, 9.37]], "Sb": [[11.7, 10.8, 14.01], [12.59, 0.33, 4.59], [8.88, 4.99, 7.87], [7.96, 11.24, 2.26], [10.85, 7.99, 0.23], [9.5, 12.03, 6.82], [1.98, 2.29, 0.54], [12.72, 7.13, 3.59], [4.43, 3.44, 7.82], [9.54, 9.06, 6.76], [2.65, 7.23, 12.73], [12.33, 3.06, 5.51], [8.86, 13.76, 10.6], [6.78, 3.98, 0.83], [6.92, 12.61, 7.86], [4.12, 4.78, 11.66], [6.78, 1.03, 6.69], [9.01, 11.49, 12.93], [0.57, 2.78, 8.52], [13.24, 10.0, 11.81], [3.31, 12.96, 0.51], [9.81, 0.27, 3.93], [1.33, 2.07, 3.41], [10.21, 2.09, 1.63], [12.03, 2.14, 8.19], [9.53, 5.06, 12.43], [6.9, 2.55, 9.18], [13.16, 6.54, 8.26], [0.02, 3.78, 11.2], [3.53, 1.16, 9.29], [11.03, 12.64, 9.14], [9.66, 5.63, 4.79], [6.06, 8.9, 12.12], [11.27, 4.62, 9.4]]}}, "density": {"method": "The volume that VASP's r²SCAN+rVV10 gave after the learned potential's quench.", "known_error": "It was about 4% under the measured density in 32 chalcogenide glasses and films.", "g_per_cm3": 4.05}, "thermal_conductivity": {"method": "Calculated by the harmonic theory of Allen and Feldman, in r²SCAN+rVV10 without spin, by our plane-wave PAW DFT code. That relaxed the cell's atoms again at its volume, to 0.003 eV/Å, and found its force constants by perturbation theory, at 300 eV and Γ. They were interpolated to 4×4×4 wavevectors. The long-ranged forces of the Born charges are left out in this cell, where the filled and empty levels at that k-point, which may be a defect's, lie within 0.5 eV, and the levels there are smeared by 0.05 eV. A mode's diffusivity sums its couplings to the others by the heat flux, and we gave that sum's delta function a Gaussian's standard deviation of 0.48 meV, which is four spacings of the lower half of the modes. The modes have Bose–Einstein statistics, and the structure is frozen at every temperature. Anharmonicity, the long free paths of sound waves, any electrons' heat and a film's interfaces are left out.", "known_error": "It usually reads low, and it failed its check on changes. For about 35 chalcogenide glasses and films at room temperature, it gave a median of about 0.75 of the measured value, and 0.6 to 1.15 for eight in ten. Most bulk selenides read about 0.7, as did Ge₂Sb₂Te₅, the best-measured film, while one laboratory's films and two Te-rich glasses mostly read high. It followed the changes among bulk Ge–Ga–Se glasses, but among like tellurides it did worse than assuming none. Other temperatures are unchecked, and many such glasses soften or crystallise below 600 K.", "at_300_k_w_per_m_k": 0.158, "along_x_y_and_z_at_300_k_w_per_m_k": [0.154, 0.156, 0.164], "by_temperature_w_per_m_k": {"100 K": 0.137, "150 K": 0.148, "200 K": 0.153, "250 K": 0.156, "300 K": 0.158, "400 K": 0.159, "500 K": 0.16, "600 K": 0.161}}, "run_times": ["r²SCAN+rVV10 relaxation, perturbation theory and Allen–Feldman sums in our DFT code (102 atoms): 693 s on 16 vCPUs (AMD EPYC)."]}